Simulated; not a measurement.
{"material": "amorphous Ge₈Se₉₂", "nominal_atomic_percent": {"Ge": 8.0, "Se": 92.0}, "how_its_cells_were_made": "A learned potential (a NEP) cooled 6 melts of about 100 atoms (starting temperature 1200 K) at 0.7 K/ps, under 0.3 GPa, and another, PET-MAD, annealed them. VASP, in r²SCAN+rVV10 without spin, then relaxed each glass's atoms and volume at 0 K. The melts were cooled under a load, which was chosen to bring six trial glasses near their measured densities. So fast a quench leaves more disorder than a real glass has, and the composition may really crystallise or unmix.", "cell": "Number 3 of 6. One cell's values scatter about the glass's.", "atoms_in_the_cell": {"Ge": 8, "Se": 92}, "structure": {"method": "A learned potential's quench, last relaxed in r²SCAN+rVV10 by our DFT code.", "cubic_cell_side_angstrom": 14.632, "positions_angstrom": {"Ge": [[10.02, 2.55, 5.12], [0.11, 4.55, 2.63], [10.92, 0.99, 12.91], [11.05, 6.2, 12.74], [13.65, 7.8, 10.76], [2.32, 8.62, 10.05], [0.83, 7.87, 1.81], [1.14, 14.55, 13.03]], "Se": [[12.29, 7.53, 8.84], [7.34, 5.15, 0.33], [8.98, 2.49, 2.09], [9.74, 1.39, 9.71], [10.84, 10.86, 2.94], [4.83, 12.32, 9.26], [13.78, 1.84, 0.36], [2.97, 5.57, 4.32], [1.01, 11.56, 1.19], [2.36, 6.59, 0.54], [4.59, 0.63, 12.79], [3.65, 8.81, 12.0], [13.82, 13.54, 12.14], [1.17, 0.52, 0.69], [5.46, 6.38, 7.22], [4.57, 3.76, 3.96], [5.69, 2.6, 11.96], [12.3, 14.55, 5.81], [8.39, 3.25, 9.17], [4.29, 13.81, 5.51], [13.93, 11.65, 4.85], [9.87, 8.63, 0.28], [13.96, 13.43, 8.22], [3.12, 12.19, 0.36], [5.05, 4.7, 8.82], [7.03, 1.93, 3.5], [2.52, 12.38, 9.57], [1.55, 8.84, 3.91], [12.08, 8.33, 12.44], [11.15, 3.15, 13.97], [3.89, 3.06, 7.58], [3.36, 9.5, 8.11], [1.75, 6.4, 9.41], [4.4, 4.23, 12.99], [1.68, 1.95, 11.92], [11.79, 9.73, 1.04], [0.58, 9.53, 0.11], [7.74, 12.52, 5.51], [11.87, 5.9, 5.76], [8.11, 12.87, 1.77], [12.66, 12.29, 2.92], [10.04, 4.15, 3.31], [7.68, 2.87, 5.55], [13.21, 2.03, 6.25], [4.26, 9.23, 2.27], [7.07, 10.69, 6.82], [5.38, 7.36, 11.34], [8.39, 14.12, 7.1], [8.99, 9.48, 7.32], [6.25, 13.9, 13.63], [0.34, 9.77, 10.71], [6.43, 0.7, 7.62], [11.85, 11.18, 10.1], [3.42, 7.5, 6.83], [4.82, 11.39, 2.95], [6.83, 8.45, 9.85], [9.43, 12.73, 14.5], [11.03, 7.85, 4.67], [14.1, 9.33, 4.9], [9.63, 5.22, 9.47], [8.96, 5.95, 11.61], [1.52, 1.13, 9.66], [5.21, 4.21, 0.58], [1.66, 3.03, 8.35], [1.47, 13.01, 7.47], [9.76, 12.18, 9.44], [5.54, 7.8, 3.61], [8.89, 7.83, 5.59], [3.25, 2.03, 3.12], [8.55, 9.22, 11.26], [12.49, 4.35, 12.41], [12.76, 11.37, 7.98], [13.65, 6.47, 7.16], [13.53, 6.54, 2.12], [2.54, 12.65, 12.74], [10.77, 0.54, 4.07], [0.96, 4.57, 4.9], [7.56, 8.09, 2.41], [6.84, 7.44, 0.27], [6.51, 14.58, 1.3], [8.44, 11.58, 11.27], [0.43, 5.99, 11.34], [11.22, 14.26, 0.21], [13.45, 2.52, 2.55], [8.86, 0.61, 11.78], [12.66, 0.73, 11.27], [11.21, 2.92, 7.15], [2.6, 0.78, 5.01], [10.4, 6.33, 0.41], [1.87, 4.33, 1.04], [3.48, 11.71, 4.93], [5.71, 14.47, 9.68]]}}, "density": {"method": "The volume that VASP's r²SCAN+rVV10 gave after the learned potential's quench.", "known_error": "It was about 4% under the measured density in 32 chalcogenide glasses and films.", "g_per_cm3": 4.16}, "thermal_conductivity": {"method": "Calculated by the harmonic theory of Allen and Feldman, in r²SCAN+rVV10 without spin, by our plane-wave PAW DFT code. That relaxed the cell's atoms again at its volume, to 0.003 eV/Å, and found its force constants by perturbation theory, at 300 eV and Γ. They were interpolated to 4×4×4 wavevectors, with the long-ranged forces of the Born charges. A mode's diffusivity sums its couplings to the others by the heat flux, and we gave that sum's delta function a Gaussian's standard deviation of 0.35 meV, which is four spacings of the lower half of the modes. The modes have Bose–Einstein statistics, and the structure is frozen at every temperature. Anharmonicity, the long free paths of sound waves, any electrons' heat and a film's interfaces are left out.", "known_error": "It usually reads low, and it failed its check on changes. For about 35 chalcogenide glasses and films at room temperature, it gave a median of about 0.75 of the measured value, and 0.6 to 1.15 for eight in ten. Most bulk selenides read about 0.7, as did Ge₂Sb₂Te₅, the best-measured film, while one laboratory's films and two Te-rich glasses mostly read high. It followed the changes among bulk Ge–Ga–Se glasses, but among like tellurides it did worse than assuming none. Other temperatures are unchecked, and many such glasses soften or crystallise below 600 K.", "at_300_k_w_per_m_k": 0.132, "along_x_y_and_z_at_300_k_w_per_m_k": [0.148, 0.142, 0.105], "by_temperature_w_per_m_k": {"100 K": 0.122, "150 K": 0.127, "200 K": 0.13, "250 K": 0.131, "300 K": 0.132, "400 K": 0.132, "500 K": 0.133, "600 K": 0.133}}, "dielectric_response": {"method": "Perturbation theory in r²SCAN+rVV10 by our DFT code, on one shifted k-point, with the ions' part from the harmonic modes at Γ. One soft mode can dominate that part in a cell.", "known_error": "These weren't checked against measurements, and defect levels in a quenched cell's gap can inflate them. In 99 chalcogenide cells the electronic constant was a median 6% above that of a method in VASP, and the static one 9%.", "electronic_dielectric_constant": 6.95, "static_dielectric_constant": 8.57, "mean_born_charges_e": {"Ge": 2.33, "Se": -0.2}}, "run_times": ["r²SCAN+rVV10 relaxation, perturbation theory with a field and Allen–Feldman sums in our DFT code (100 atoms): 1,263 s on 16 vCPUs (AMD EPYC)."]}